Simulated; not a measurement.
{"formula": "Pd3InAl", "space_group": "P2_1/m", "property": "electric field gradients and quadrupole couplings", "method": {"name": "r²SCAN", "program": "our DFT code", "known_error": "In our tests on 74 crystals, 83 quadrupole couplings of various elements lay typically 10% from the measured ones, and within 25% four times in five, though small ones can be far off."}, "notes": ["The gradients are for atoms at rest. Vzz is the tensor's principal value of largest size. A coupling is the size of eQVzz/h, for the isotope's tabulated quadrupole moment Q (Stone, IAEA, INDC(NDS)-0833, 2021). A site's number counts its element's sites in the structure's order.", "Spin–orbit coupling is left out, which can move the gradients at and beside In. In our tests it moved some heavy elements' by next to nothing, and Bi's in Bi₂Se₃ by over half."], "caution": "Some of these results are doubtful; see the notes after them.", "values": {"sites": {"Pd1": {"Vzz_1e21_V_per_m2": -2.71, "asymmetry": 0.81, "isotope": "105Pd", "quadrupole_coupling_size_MHz": 43.2, "highest_NQR_line_MHz": 11.8}, "Pd2": {"Vzz_1e21_V_per_m2": -6.57, "asymmetry": 0.78, "isotope": "105Pd", "quadrupole_coupling_size_MHz": 105, "highest_NQR_line_MHz": 28.7}, "In": {"Vzz_1e21_V_per_m2": -13.3, "asymmetry": 0.7, "isotope": "115In", "quadrupole_coupling_size_MHz": 249, "highest_NQR_line_MHz": 39.8}, "Al": {"Vzz_1e21_V_per_m2": -3.09, "asymmetry": 0.24, "Vzz_axis": "at 28° to its shortest bond (to Pd)", "isotope": "27Al", "quadrupole_coupling_size_MHz": 11.0, "highest_NQR_line_MHz": 3.25}}}, "structure": {"cell": {"a": 4.257, "b": 5.542, "c": 7.013, "beta": 97.28}, "sites": [["Pd", "2e", 0.2323, 0.25, 0.4224], ["Pd", "4f", 0.3072, 0.5081, 0.8052], ["In", "2e", 0.7757, 0.25, 0.6507], ["Al", "2e", 0.1633, 0.25, 0.0699]], "relaxed_in": "r²SCAN", "starting_structure": "a calculated one from the Alexandria database"}, "ground_state": {"method": "r²SCAN", "program": "our DFT code", "energy_above_hull_meV_per_atom": 102, "magnetic_order": "none"}, "notes_on_the_results": {"notes": ["By Löwdin's projections, Al's p orbital along the axis of Vzz holds 0.79 electrons, and the two across it 0.63 each on average. These counts move charge from anions to cations, so they compare only between sites with like neighbours, and to about 0.03 electron. In our tests an imbalance of under 0.2 electron followed the gradient poorly.", "The gradient at Pd1 and Pd2 is what is left of large parts that cancel. In our repeats of gradients over 0.3 × 10²¹ V/m² that passed our other checks, our DFT code's and VASP's sizes differed by over a quarter at 3 of 36 sites of Pd and 12 of 55 of Pt.", "At Pd1, Pd2 and In, a coarser mesh of k-points may change the gradient by up to a quarter, or by 0.04 × 10²¹ V/m² where it is small.", "Where the asymmetry is near 1, Vzz's sign and axis say little."]}, "run_times": {"this_property": ["Our DFT code, r²SCAN single point with electric field gradients, 2 runs (10 atoms): 30 s (2,430 k-points) and 32 s (1,176 k-points) on 16 vCPUs.", "Our DFT code, r²SCAN single point (10 atoms, 540 k-points): 11 s on 16 vCPUs (AMD EPYC).", "Together these used 19 vCPU-minutes."]}}